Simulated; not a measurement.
{"formula": "Ti3Se4", "space_group": "P6_3/m", "property": "a calculation that gave no result", "of": {"calculation": "the spins' linear response", "settings": {"transition": "Curie", "functional": "r2SCAN"}}, "method": {"name": "the spins' linear response, for the crystal as relaxed in r²SCAN", "program": "dft"}, "notes": ["The remaining notes are on the crystal's structure and ground state.", "Without a U, r²SCAN can turn an insulating sulfide or selenide with moments into a metal, as r²SCAN did GaV₄S₈ in our tests, though most such metals had no gap in HSE06 either."], "caution": "The crystal's structure or ground state is in some doubt; see the notes after the results.", "structure": {"cell": {"a": 9.889, "c": 3.606}, "sites": [["Ti", "6h", 0.4881, 0.1278, 0.25], ["Se", "2c", "1/3", "2/3", 0.25], ["Se", "6h", 0.3506, 0.3018, 0.25]], "relaxed_in": "r²SCAN", "starting_structure": "a calculated one from the Materials Project"}, "ground_state": {"method": "r²SCAN", "program": "dft", "energy_above_hull_meV_per_atom": 0, "magnetic_order": "ferrimagnetic", "kind_of_order_is_decided_in_this_method": false}, "notes_on_the_results": {"notes": ["The calculation in r²SCAN gave no ordering temperature. The response couldn't be completed, as happens where a moment dies on the finer mesh or the state is unstable, so there are no values.", "The remaining notes are on the crystal's structure and ground state.", "Only some starts reach its moments, and DFT often gives such a metal moments that the real one lacks, so this one's may not be real.", "In its magnetic order, a distortion strains the crystal by up to 0.3% and shifts atoms by up to 0.02 Å, which is averaged out in the structure that is given."]}, "run_times": {"this_calculation": ["r²SCAN single point (14 atoms, 48 k-points, spin-polarised, light settings): 22 s on 4 vCPUs (AMD EPYC).", "r²SCAN single point with exchange couplings, stopped by an error (14 atoms, 294 k-points, spin-polarised): 34 min on 32 vCPUs (AMD EPYC).", "Together these used 18 vCPU-hours."]}}